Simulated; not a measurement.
{"formula": "RbLiZrF6", "space_group": "P-31c", "property": "relaxed structure and formation energy", "method": {"name": "r²SCAN", "program": "dft", "known_error": "On oxides and halides in our tests, it missed measured formation enthalpies by 0.07 eV per atom and volumes by 1% on average. Its competing phases and elements may have used any of our builds. Put on one zero, their energies agreed within 0.13 meV per atom in nine of ten, but about one magnetic run in fifty ended in another state."}, "notes": ["A learned potential took the relaxation's first steps, and DFT finished it. No distortion of lower symmetry was looked for, except any that an order of spins or orbitals brings, so the crystal may be unstable against one.", "The hull is built from a list of measured and predicted phases of these elements, in the same method. Most of those were relaxed by a learned potential and then loosely by DFT, which in a few left the potential's cell as it was.", "In our tests the cohesive energies of 22 transition metals missed by 0.4 eV per atom on average, and a compound carries its elements' errors in proportion.", "The formation energy is relative to bcc Rb, bcc Li, ω-Zr (lower in r²SCAN than its usual form) and F₂ molecules.", "Our list of phases has no other structure of this formula, so none was compared.", "The gap of a halide in r²SCAN is typically 25 to 35% too narrow, by our tests."], "structure": {"cell": {"a": 5.413, "c": 12.156}, "sites": [["Rb", "2b", 0, 0, 0], ["Li", "2c", "1/3", "2/3", 0.25], ["Zr", "2d", "2/3", "1/3", 0.25], ["F", "12i", 0.0036, 0.3857, 0.6569]], "relaxed_in": "r²SCAN", "before_relaxation": {"source": "a calculated one from the Alexandria database", "space_group": "P-31c", "cell": {"a": 5.549, "c": 12.102}, "sites": [["Rb", "2b", 0, 0, 0], ["Li", "2c", "1/3", "2/3", 0.25], ["Zr", "2d", "2/3", "1/3", 0.25], ["F", "12i", 0.0063, 0.3902, 0.655]]}}, "values": {"formation_energy_eV_per_atom": -3.655, "energy_above_hull_meV_per_atom": 37, "cohesive_energy_eV_per_atom": 5.13, "band_gap_eV": 7.85, "gap_is_direct": true, "least_direct_gap_eV": 7.85, "density_g_per_cm3": 3.2, "volume_Å3_per_atom": 17.14, "magnetic_order": "none", "dimensions_of_bonding": 3, "is_polar": false, "nearest_neighbours_Å": {"Zr–F": 2.02, "Li–F": 2.04, "Rb–F": 2.82}, "neighbours": {"Rb": "6 F at 2.82 Å [RbF₆ octahedron, angles 79 to 101°]", "Li": "6 F at 2.04 Å [LiF₆ octahedron, angles 79 to 98°]", "Zr": "6 F at 2.02 Å [ZrF₆ octahedron, angles 80 to 98°]", "F": "1 Zr at 2.02 Å, 1 Li at 2.04 Å and 1 Rb at 2.82 Å"}, "shortest_distances_of_other_pairs_Å": {"Li–Zr": 3.13}, "lowest_mixture_of_other_formulas": [{"formula": "RbZrF5", "space_group": "P-1", "share_of_atoms": 0.778, "formation_energy_eV_per_atom": -3.841, "structure_is_from": "the Materials Project"}, {"formula": "LiF", "space_group": "Fm-3m", "share_of_atoms": 0.222, "formation_energy_eV_per_atom": -3.171, "structure_is_from": "the Materials Project"}], "energy_above_that_mixture_meV_per_atom": 37}, "notes_on_the_results": {"notes": ["Through its 6 F, Li shares edges with 3 Zr. Through its 6 F, Zr shares edges with 3 Li. That count leaves out Rb.", "No moments survive from a start with parallel spins.", "The band gap is direct, at M. The valence bands are as high at Γ, to within 0.01 eV."]}, "run_times": {"relaxation_and_ground_state": ["The learned potential PET-MAD, first guess at the structure, which DFT may not use (18 atoms): 13 s on 4 vCPUs (AMD EPYC).", "r²SCAN single point, 2 runs (18 atoms): 17 s (48 k-points, spin-polarised) and 20 s (147 k-points) on 4 vCPUs (Intel Xeon).", "r²SCAN relaxation (18 atoms, 48 k-points, 4 steps): 15 s on 4 vCPUs (Intel Xeon).", "r²SCAN single point with band energies (18 atoms, 48 k-points, bands at 36 k-points): 4 s on 16 vCPUs (AMD EPYC).", "r²SCAN single point with band energies (18 atoms, 48 k-points, bands at 31 k-points): 15 s on 4 vCPUs (Intel Xeon).", "Together these used 6.4 vCPU-minutes."]}}